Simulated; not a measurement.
{"formula": "K5Na3Cl8", "space_group": "R-3m", "property": "spin–orbit splittings at the band edges", "method": {"name": "r²SCAN with spin–orbit coupling", "program": "dft", "known_error": "In our tests on 11 semiconductors with no atom heavier than tellurium, r²SCAN's split-off energies were typically 5% under the measured ones (in Carrier and Wei, arXiv:cond-mat/0403409), while its gaps are usually too narrow, and its spin splittings have had only one test against measurement (Sakano et al., arXiv:1205.3005)."}, "notes": ["The bands, and so the gap, were made self-consistent with spin–orbit coupling, with no atom moved.", "The crystal has an inversion, which with time reversal keeps every level twofold, so no band's spins are split.", "The remaining notes are on the crystal's structure and ground state.", "The gap of a halide in r²SCAN+rVV10 is typically 25 to 35% too narrow, by our tests."], "caution": "Some of these results are doubtful; see the notes after them.", "structure": {"cell": {"a": 8.46, "c": 20.89}, "sites": [["K", "3a", 0, 0, 0], ["K", "3b", 0, 0, 0.5], ["K", "9d", 0.5, 0, 0.5], ["Na", "9e", 0.5, 0, 0], ["Cl", "6c", 0, 0, 0.2587], ["Cl", "18h", 0.1601, 0.8399, 0.5899]], "relaxed_in": "r²SCAN+rVV10", "starting_structure": "a calculated one from the Alexandria database"}, "values": {"r²SCAN_gap_without_the_coupling_eV": 5.83, "r²SCAN_gap_with_the_coupling_eV": 5.79, "valence_top_at": "Γ", "conduction_bottom_at": "Γ", "valence_spin_splitting_meV": 0, "valence_spin_splitting_coefficient_α_eV_Å": 0, "conduction_spin_splitting_meV": 0, "conduction_spin_splitting_coefficient_α_eV_Å": 0}, "ground_state": {"method": "r²SCAN+rVV10", "program": "dft", "energy_above_hull_meV_per_atom": 24, "magnetic_order": "none"}, "notes_on_the_results": {"notes": ["Without the coupling, the valence edge at Γ has three levels within 3.8 meV. With it, the second pair of levels there lies 1.5 meV lower than the first, and the third 120 meV lower. The closest fit to one threefold level has a split-off energy of 119 meV. That doesn't count as a value, since without the coupling another level lies only 294 meV beyond them, and may be among those pairs.", "Without the coupling, the conduction edge isn't a threefold level that lies clear of the other bands, so it gets no split-off energy."]}, "run_times": {"this_property": ["r²SCAN single point, 2 runs (16 atoms): 10 s (3×3×3 k-mesh) and 19 s (98 k-points) on 4 vCPUs (Intel Xeon).", "r²SCAN single point with band energies (16 atoms, 3×3×3 k-mesh, bands at 35 k-points): 8 s on 16 vCPUs (Intel Xeon).", "r²SCAN single point with band energies (16 atoms, 3×3×3 k-mesh, bands at 3 k-points): 12 s on 4 vCPUs (Intel Xeon).", "r²SCAN+SOC single point with band energies (16 atoms, 3×3×3 k-mesh, with a search for the band edges over many further k-points): 14 s on 16 vCPUs (Intel Xeon).", "Together these used 8.6 vCPU-minutes."]}}